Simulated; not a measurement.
{"formula": "Ag9Au2Zn", "space_group": "P4/mmm", "property": "Mössbauer parameters", "of": {"nucleus": "197Au"}, "method": {"name": "r²SCAN", "program": "dft", "known_error": "In our tests on ten salts, and no alloy, its splittings missed the measured ones by 0.4 mm/s on average, and by as much where they were small."}, "notes": ["The parameters are for atoms at rest. They are calculated with harder PAW data than usual. Velocities are for the γ ray of 77.3 keV. The splitting has the sign of eQVzz, for the ground level's tabulated quadrupole moment Q of +547 mb (Stone, IAEA, INDC(NDS)-0833, 2021).", "Spin–orbit coupling is left out, which can move the gradients at and beside Au. In our tests it moved some heavy elements' by next to nothing, and Bi's in Bi₂Se₃ by over half."], "values": {"sites": {"Au": {"isomer_shift_mm_per_s": null}}}, "structure": {"cell": {"a": 4.101, "c": 12.161}, "sites": [["Ag", "1a", 0, 0, 0], ["Ag", "2e", 0, 0.5, 0.5], ["Ag", "2g", 0, 0, 0.3306], ["Ag", "4i", 0, 0.5, 0.1614], ["Au", "2h", 0.5, 0.5, 0.3312], ["Zn", "1c", 0.5, 0.5, 0]], "relaxed_in": "r²SCAN", "starting_structure": "a calculated one from the Alexandria database"}, "ground_state": {"method": "r²SCAN", "program": "dft", "energy_above_hull_meV_per_atom": 22, "magnetic_order": "none"}, "notes_on_the_results": {"notes": ["At Au the isomer shift comes out as +1.52 mm/s.", "At Au the calculation gives a quadrupole splitting of +0.01 mm/s, from Vzz = +0.052 along c and η = 0 (a coarser mesh of k-points changes it by 0.09 mm/s), with Vzz in 10²¹ V/m². The mesh changes the quadrupole splitting by more than its size, so it isn't given as a value.", "By Löwdin's projections, Au's d orbitals hold 9.81 electrons, and dxy + dx²−y² − (dxz + dyz)/2 − dz² is 0.00, with z along the axis of Vzz. These counts move charge from anions to cations, so they compare only between sites with like neighbours, and to about 0.03 electron. A positive imbalance makes Vzz more positive, but uneven p orbitals, which aren't counted, often outweigh it.", "The isomer shift is against a source in Pt, from the density at the nucleus by a straight line that is fitted to the measured shifts of 12 sites. It misses those by nearly a fifth of their range, so the shift isn't given as a value."]}, "run_times": {"this_property": ["r²SCAN single point with electric field gradients (12 atoms, 968 k-points, 800 eV cutoff): 31 s on 16 vCPUs (AMD EPYC).", "r²SCAN single point with electric field gradients (12 atoms, 432 k-points, 800 eV cutoff): 53 s on 4 vCPUs (AMD EPYC).", "r²SCAN single point (12 atoms, 432 k-points): 63 s on 4 vCPUs (Intel Xeon).", "Together these used 16 vCPU-minutes."]}}